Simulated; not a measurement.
{"formula": "RbCaGaF6", "space_group": "Imma", "property": "band gap", "method": {"name": "HSE06, without phonons or spin–orbit coupling, but for the values that name the coupling", "program": "dft"}, "structure": {"cell": {"a": 7.373, "b": 7.576, "c": 9.97}, "sites": [["Rb", "4e", 0, 0.25, 0.5989], ["Ca", "4a", 0, 0, 0], ["Ga", "4c", 0.25, 0.25, 0.25], ["F", "4e", 0, 0.25, 0.197], ["F", "4e", 0, 0.25, 0.8891], ["F", "16j", 0.2261, 0.0758, 0.3813]], "relaxed_in": "r²SCAN", "starting_structure": "a calculated one from the Alexandria database"}, "values": {"band_gap_eV": 8.28, "gap_type": "direct", "valence_top_at": "Γ", "conduction_bottom_at": "Γ", "least_direct_gap_eV": 8.28, "band_gap_with_spin_orbit_eV": 8.28}, "ground_state": {"method": "r²SCAN", "program": "dft", "energy_above_hull_meV_per_atom": 28, "band_gap_eV": 6.91, "magnetic_order": "none"}, "notes_on_the_results": {"notes": ["Spin–orbit coupling doesn't change the gap in r²SCAN on this structure, and so is taken not to change HSE06's."], "on_the_method": {"known_error": "In our tests on 19 halides to which it gave over 6 eV, HSE06 was 2 eV narrower than the measured gap on average."}}, "run_times": {"this_property": ["HSE06 single point with band energies (18 atoms, 3×3×3 k-mesh, bands at 6 k-points): 11 s on 16 vCPUs (AMD EPYC).", "r²SCAN+SOC single point with band energies (18 atoms, 45 k-points, with a search for the band edges over many further k-points): 54 s on 16 vCPUs (Intel Xeon).", "Together these used 17 vCPU-minutes.", "Of these, the runs added for a study of the band edges with spin–orbit coupling (methods run: r²SCAN+SOC) used 14 vCPU-minutes.", "A calculation may also rest on runs that weren't added for it."]}}